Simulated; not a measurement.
{"formula": "BaLa3", "space_group": "R-3m", "property": "magnetic ground state among collinear orders", "method": {"name": "r²SCAN", "program": "dft", "known_error": "On metals with no moment on V to Ni or in an f shell in our tests, it told rightly whether a magnet has a net moment or is an antiferromagnet in 4 of 7, gave moments to 7 of 18 that have no magnetic order, and made weak magnets' moments several times too large. Its competing phases and elements may have used any of our builds. Put on one zero, their energies agreed within 0.13 meV per atom in nine of ten, but about one magnetic run in fifty ended in another state."}, "notes": ["The moments are spins alone, and a site's is that within a sphere whose radius is about 0.4 of its atom's shortest bond.", "A label such as La2 counts that element's sites, in the structure's order."], "caution": "Some of these results are doubtful; see the notes after them.", "values": {"magnetic_order": "antiferromagnetic", "kind_of_order_is_decided_in_this_method": true, "net_moment_μB_per_formula_unit": 0.0, "site_moments_μB": {"Ba": [0.14, -0.14], "La2": [0.14, -0.14]}}, "structure": {"cell": {"a": 3.886, "c": 39.262}, "sites": [["Ba", "3a", 0, 0, 0], ["La", "3b", 0, 0, 0.5], ["La", "6c", 0, 0, 0.2435]], "relaxed_in": "r²SCAN", "starting_structure": "a calculated one from the Alexandria database"}, "ground_state": {"method": "r²SCAN", "program": "dft", "energy_above_hull_meV_per_atom": 81}, "notes_on_the_results": {"notes": ["By their coarse meshes of k-points, the list's energies can be several meV off.", "Spins are opposed in 2/3 of the La2–La2 pairs at 3.89 Å. The spins form (101) layers 1.7 Å apart, two up and two down. Only some starts reach its moments, and DFT often gives such a metal moments that the real one lacks, so this one's may not be real.", "This is the lowest state found from five collinear starts. The list's distances and energies, per magnetic atom, are from rougher runs with fewer k-points, on the structure relaxed from parallel spins. With the two compared states relaxed and with the full k-points, this state lies 41 meV per magnetic atom below parallel spins. The atoms that count as magnetic here are 2/3 of the La.", "In its magnetic order, a distortion strains the crystal by up to 1.4% and shifts atoms by up to 0.04 Å, which is averaged out in the structure that is given."]}}